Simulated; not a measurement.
{"formula": "Hf5NbIn2", "space_group": "I4/mmm", "property": "Bader charges", "method": {"name": "r²SCAN, with Bader's analysis of the density", "program": "our DFT code", "known_error": "In our tests on over 100 crystals, our DFT code's and VASP's mean charges of an element differed by 0.01 e in the median, and by about 0.3 e at most, in perchlorates, where our DFT code's match a calculation with all the electrons."}, "notes": ["Sites are numbered by element in the order of the structure's list, and are given only where an element's atoms differ by 0.05 e or more.", "A Bader charge is not an oxidation state: in a salt it's usually smaller, and in an alloy it also counts how the atoms share the space.", "Our own script averages the atoms' charges, and gives any maximum of the density on a bond between two like atoms of a non-metal or metalloid to those atoms.", "Electrons between the atoms, as in an electride, count as an atom's unless the density has a maximum there.", "The values leave out spin–orbit coupling."], "structure": {"cell": {"a": 4.372, "c": 18.092}, "sites": [["Hf", "2a", 0, 0, 0], ["Hf", "8g", 0, 0.5, 0.1213], ["Nb", "2b", 0, 0, 0.5], ["In", "4e", 0, 0, 0.2499]], "relaxed_in": "r²SCAN", "starting_structure": "a calculated one from the Alexandria database"}, "values": {"mean_charges_e": {"Hf": 0.46, "Nb": -0.56, "In": -0.87}, "charges_of_unlike_sites_e": {"Hf1": 0.61, "Hf2": 0.42}, "mean_basin_volumes_Å3": {"Hf": 19.7, "Nb": 23.0, "In": 25.6}}, "ground_state": {"method": "r²SCAN", "program": "our DFT code", "energy_above_hull_meV_per_atom": 77, "magnetic_order": "none"}, "run_times": {"this_property": ["Our DFT code, r²SCAN single point with Bader charges (8 atoms, 512 k-points): 29 s on 4 vCPUs (AMD EPYC)."]}}